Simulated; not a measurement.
{"formula": "CePaAsN2", "space_group": "I4mm", "property": "Bader charges", "method": {"name": "r²SCAN, with Bader's analysis of the density", "program": "our DFT code", "known_error": "In our tests on over 100 crystals, our DFT code's and VASP's mean charges of an element differed by 0.01 e in the median, and by about 0.3 e at most, in perchlorates, where our DFT code's match a calculation with all the electrons."}, "notes": ["A Bader charge is not an oxidation state: in a salt it's usually smaller, and in an alloy it also counts how the atoms share the space.", "Our own script averages the atoms' charges, and gives any maximum of the density on a bond between two like atoms of a non-metal or metalloid to those atoms.", "The values leave out spin–orbit coupling.", "The remaining notes are on the crystal's structure and ground state.", "Few compounds of Pa have been made, so a missing competing phase is likelier than usual.", "The ground state's two gaps alone don't show whether spin–orbit coupling has inverted the bands.", "With spin–orbit coupling a gap in r²SCAN is usually too narrow, unless the bands are inverted, so it needn't be nearer the real one than the gap without."], "caution": "The crystal's structure or ground state is in some doubt; see the notes after the results.", "structure": {"cell": {"a": 3.86, "c": 12.15}, "sites": [["Ce", "2a", 0, 0, 0], ["Pa", "2a", 0, 0, 0.3054], ["As", "2a", 0, 0, 0.6525], ["N", "4b", 0, 0.5, 0.3946]], "relaxed_in": "r²SCAN", "starting_structure": "a calculated one from the Alexandria database"}, "values": {"mean_charges_e": {"Ce": 1.93, "Pa": 2.39, "As": -1.36, "N": -1.48}, "mean_basin_volumes_Å3": {"Ce": 17.8, "Pa": 18.3, "As": 30.5, "N": 12.0}}, "ground_state": {"method": "r²SCAN", "program": "our DFT code", "energy_above_hull_meV_per_atom": 1, "magnetic_order": "none"}, "notes_on_the_results": {"notes": ["The remaining notes are on the crystal's structure and ground state.", "In r²SCAN, a gap as narrow as this crystal's is often half the real one, or less."]}, "run_times": {"this_property": ["Our DFT code, r²SCAN single point with Bader charges (5 atoms, 400 k-points): 24 s on 4 vCPUs (Intel Xeon)."]}}